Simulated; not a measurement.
{"formula": "Ti4MoPd3", "space_group": "P4/mmm", "property": "relaxed structure and formation energy", "method": {"name": "r²SCAN", "program": "dft", "known_error": "On alloys and other crystals with few anions or none in our tests, it missed measured formation enthalpies by 0.05 eV per atom and volumes by 1.5% on average. Its competing phases and elements may have used any of our builds. Put on one zero, their energies agreed within 0.13 meV per atom in nine of ten, but about one magnetic run in fifty ended in another state."}, "notes": ["DFT took every step of the relaxation. No distortion of lower symmetry was looked for, except any that an order of spins or orbitals brings, so the crystal may be unstable against one.", "The hull is built from a list of measured and predicted phases of these elements, in the same method. Most of those were relaxed by a learned potential and then loosely by DFT, which in a few left the potential's cell as it was.", "In our tests the cohesive energies of 22 transition metals missed by 0.4 eV per atom on average, and a compound carries its elements' errors in proportion.", "The states at the Fermi level are averaged over about 0.1 eV.", "A label such as Ti1 counts that element's sites, in the structure's order.", "The formation energy is relative to ω-Ti (lower in r²SCAN than its usual form), bcc Mo and fcc Pd (ferromagnetic in r²SCAN, unlike the real metal; the moments lower that metal by about 10 meV per Pd atom).", "Our list of phases has no other structure of this formula, so none was compared.", "r²SCAN can give a metal moments that are too large, or that the real one lacks, and can choose the wrong order."], "caution": "Some of these results are doubtful; see the notes after them.", "structure": {"cell": {"a": 3.103, "c": 13.079}, "sites": [["Ti", "2g", 0, 0, 0.1157], ["Ti", "2g", 0, 0, 0.372], ["Mo", "1c", 0.5, 0.5, 0], ["Pd", "1d", 0.5, 0.5, 0.5], ["Pd", "2h", 0.5, 0.5, 0.2426]], "relaxed_in": "r²SCAN", "before_relaxation": {"source": "a calculated one from the Alexandria database", "space_group": "P4/mmm", "cell": {"a": 3.127, "c": 13.039}, "sites": [["Ti", "2g", 0, 0, 0.1154], ["Ti", "2g", 0, 0, 0.3723], ["Mo", "1c", 0.5, 0.5, 0], ["Pd", "1d", 0.5, 0.5, 0.5], ["Pd", "2h", 0.5, 0.5, 0.245]]}}, "values": {"formation_energy_eV_per_atom": -0.437, "energy_above_hull_meV_per_atom": 55, "cohesive_energy_eV_per_atom": 5.02, "band_gap_eV": 0.0, "states_at_fermi_level_per_eV_per_atom": 0.94, "unenhanced_sommerfeld_coefficient_mJ_per_K2_per_mol_of_atoms": 2.2, "density_g_per_cm3": 8.0, "volume_Å3_per_atom": 15.74, "magnetic_order": "antiferromagnetic", "kind_of_order_is_decided_in_this_method": true, "net_moment_μB_per_formula_unit": 0.0, "dimensions_of_bonding": 3, "is_polar": false, "nearest_neighbours_Å": {"Ti–Mo": 2.67, "Ti–Pd": 2.75}, "neighbours": {"Ti1": "4 Mo at 2.67 Å, 4 Pd at 2.75 Å and 6 Ti (1 at 3.03, 4 at 3.10 and 1 at 3.35 Å)", "Ti2": "8 Pd (4 at 2.76 and 4 at 2.77 Å) and 6 Ti (4 at 3.10 and 2 at 3.35 Å)", "Mo": "8 Ti at 2.67 Å, 4 Mo at 3.10 Å and 2 Pd at 3.17 Å", "Pd1": "8 Ti at 2.76 Å and 4 Pd at 3.10 Å", "Pd2": "8 Ti (4 at 2.75 and 4 at 2.77 Å), 4 Pd at 3.10 Å and 1 Mo at 3.17 Å"}, "lowest_mixture_of_other_formulas": [{"formula": "Ti2MoPd", "space_group": "P4/mmm", "share_of_atoms": 0.5, "formation_energy_eV_per_atom": -0.43, "structure_is_from": "OQMD"}, {"formula": "Ti2Pd3", "space_group": "Cmcm", "share_of_atoms": 0.312, "formation_energy_eV_per_atom": -0.616, "structure_is_from": "the Materials Project"}, {"formula": "Ti2Pd", "space_group": "I4/mmm", "share_of_atoms": 0.188, "formation_energy_eV_per_atom": -0.453, "structure_is_from": "the Materials Project"}], "energy_above_that_mixture_meV_per_atom": 55, "lower_form_from_a_second_start": {"space_group": "P4/mmm", "cell": {"a": 3.24, "c": 11.941}, "sites": [["Ti", "2g", 0, 0, 0.1212], ["Ti", "2g", 0, 0, 0.3785], ["Mo", "1c", 0.5, 0.5, 0], ["Pd", "1d", 0.5, 0.5, 0.5], ["Pd", "2h", 0.5, 0.5, 0.2572]]}}, "notes_on_the_results": {"notes": ["Started from a learned potential's guess instead, DFT relaxes the crystal into another form, with space group P4/mmm and 15.67 Å³ per atom, which is 8 meV per atom lower, and which the energy above the hull doesn't count. That form is antiferromagnetic, with moments of up to 0.48 μB within atomic spheres.", "Neighbours in that form: Ti1 has 4 Mo at 2.71 Å, 4 Pd at 2.81 Å and 6 Ti (1 at 2.89, 1 at 3.07 and 4 at 3.24 Å). Ti2 has 8 Pd at 2.71 Å and 6 Ti (1 at 2.90, 1 at 3.07 and 4 at 3.24 Å). Mo has 8 Ti at 2.71 Å, 2 Pd at 3.07 Å and 4 Mo at 3.24 Å. Pd1 has 8 Ti at 2.71 Å and 2 Pd at 2.90 Å. Pd2 has 8 Ti (4 at 2.71 and 4 at 2.81 Å), 5 Pd (1 at 2.90 and 4 at 3.24 Å) and 1 Mo at 3.07 Å.", "The other values and the later notes are of the crystal, and not of that form."]}, "run_times": {"relaxation_and_ground_state": ["The learned potential PET-MAD, first guess at the structure, which DFT may not use (8 atoms): 16 s on 4 vCPUs (AMD EPYC).", "r²SCAN single point, 17 runs: from 13 s (8 atoms, 256 k-points, light settings) to 1.9 min (16 atoms, 128 k-points, spin-polarised, light settings) on 4 vCPUs (Intel Xeon), summing to 12 min.", "r²SCAN single point, 10 runs (16 atoms, spin-polarised): from 8 s (128 k-points, light settings) to 62 s (384 k-points) on 16 vCPUs, summing to 3.9 min.", "r²SCAN relaxation, 5 runs (spin-polarised): from 12 s (8 atoms, 288 k-points, 4 steps) to 73 s (16 atoms, 384 k-points, 4 steps) on 16 vCPUs (Intel Xeon), summing to 3.5 min.", "r²SCAN relaxation (8 atoms, 128 k-points, spin-polarised, 5 steps): 33 s on 4 vCPUs (Intel Xeon).", "r²SCAN single point, 7 runs (spin-polarised, light settings): from 87 s (16 atoms, 128 k-points) to 2.5 min (8 atoms, 256 k-points) on 4 vCPUs (Intel Xeon), summing to 13 min.", "r²SCAN single point with band energies (8 atoms, 676 k-points, bands at 198 k-points, spin-polarised): 20 s on 16 vCPUs (AMD EPYC).", "Together these used 3.8 vCPU-hours."]}}